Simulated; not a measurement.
{"molecule": "GeH2(NMe3)", "what": "The cross section and rate for the ionisation of dihydrido(trimethylamine)germanium by electrons, with its polarisability, in the gas", "formula": "C3H11GeN", "ligands": {"NMe3": "trimethylamine"}, "about": "Each species is calculated as one molecule in vacuum, in its lowest form found. Molecules are chosen to fill series, and some have never been made.", "series": ["The ions of MH2(NMe3), in the gas", "The ions of GeH2L (L neutral), in the gas"], "method": {"structure": "The lowest form found of the neutral, a singlet, from starts that the learned potential OrbMol-v2 proposed. It was relaxed in ωB97X-D3(BJ), in PySCF.", "cross_section": "The binary-encounter-Bethe (BEB) model of Kim and Rudd (Phys. Rev. A 50, 3954), a formula with no fitted constant, on the binding and kinetic energies of Hartree–Fock orbitals from PySCF 2.15.1. Those are in def2-TZVP. The level with the largest share (96%) of the orbital that ωB97X-D3(BJ)'s ion lacks is moved to ωB97M-V's vertical ionisation energy, as is any that lies above that, and the others keep Hartree–Fock's energies, which are often too deep. The rates depend strongly on those levels, so they're rougher than the peak. It's the total over all the ions that a collision gives, but leaves out excitation followed by autoionisation. Orbitals of like energies are listed together. Atoms beyond Ne have that basis uncontracted, and SBKJC core potentials, after Huo and Kim (Chem. Phys. Lett. 319, 576). Ionisation from those cores is left out.", "on_G₀W₀'s_levels": "The same sum, on ωB97X-D3(BJ)'s orbitals in that basis, with their binding energies from PySCF's G₀W₀ (density-fitted, by analytic continuation), and with no level moved. Each estimates a band of the photoelectron spectrum, without spin–orbit coupling, though beyond about 20 eV a real band often breaks up into satellites. Levels that DFT puts deeper than 40 eV only keep DFT's energies, and are marked so. A level's make-up is Löwdin's, in the free atoms' orbitals.", "dipole_and_polarisability": "ωB97M-V without its VV10 term, in PySCF, with all electrons in x2c-TZVPPall and diffuse functions. The polarisability is the electronic part alone, from the dipole in small static fields."}, "checks_against_measurements": ["On 13 measured peak cross sections of main-group molecules (etchants, CO2 and halides of Si, Ga, Ge and Sn), BEB on Hartree–Fock's levels is off by a mean of 1.54 Å² (20.6%), and it misses the limits that were set beforehand (20% in values, 50% in their differences, and 85% of those with the right sign). Its mean signed error is -9.8%, and its largest is 3.71 Å². Its differences between related molecules are 38% off, and 10 of the 11 that are clearly not zero have the right sign. On those 13, BEB on G₀W₀'s levels is off by 22.7%, and misses the limits too. On 7 more (alcohols, oxides of nitrogen and C2H2), which are too few to judge, the two are off by 12.5% and 20.6%, or 16.1% and 19.5% with a rough value for SiMe4.", "The rates, and the cross sections away from the peak, aren't checked.", "On 240 measured photoelectron bands up to 20 eV, of 50 small closed-shell molecules with no metal (matched in order), G₀W₀ is off by a mean of 0.24 eV (1.6%) and at most 1.0 eV, which passes the limit of 3% that was set beforehand. On 58 measured first bands of closed shells, many with heavy atoms, G₀W₀ is off by a mean of 0.15 eV (1.3%) and at most 0.5 eV, which passes the limit of 3% that was set beforehand. Radicals' aren't checked.", "On 16 measured polarisabilities (of hydrides, halides, three metallocenes and OsO4), ωB97M-V is off by a mean of 0.31 Å³ (3.6%), which passes the limit of 6% that was set beforehand, as do its trends. It had no case like this one, so this counts as unchecked."], "vertical_ionisation_energy_eV": {"ωB97M-V": 7.57, "PBE0-D3(BJ)": 7.46, "r²SCAN-D4": 7.47, "B2GP-PLYP-D3(BJ)": 7.5, "CCSD(T)": 7.62}, "Hartree–Fock_orbitals_[binding_eV,kinetic_eV,electrons]": [[7.6, 12.7, 2, "moved to the ionisation energy"], [10.7, 14.0, 2], [11.9, 37.0, 2], [14.6, 35.3, 4], [14.9, 29.7, 2], [15.8, 27.8, 4], [16.4, 16.7, 2], [18.1, 31.2, 4], [19.7, 22.3, 2], [23.1, 37.6, 2], [26.8, 36.9, 4], [34.8, 46.4, 2], [306.8, 435.9, 6], [425.2, 602.0, 2]], "BEB_cross_section_Å²": {"8 eV": 0.181, "10 eV": 1.04, "12 eV": 1.99, "15 eV": 3.55, "20 eV": 6.68, "30 eV": 11.3, "50 eV": 14.7, "70 eV": 15.2, "100 eV": 14.4, "200 eV": 11.1, "500 eV": 6.37, "1000 eV": 3.83}, "its_peak": {"eV": 66, "Å²": 15.2}, "BEB_rate_coefficient_for_Maxwellian_electrons_m³_per_s": {"kT = 2 eV": {"value": 1.1e-15, "with_the_methods'_highest_and_lowest_ionisation_energies": [1.1e-15, 1.2e-15]}, "kT = 3 eV": {"value": 6e-15, "with_the_methods'_highest_and_lowest_ionisation_energies": [5.9e-15, 6.3e-15]}, "kT = 5 eV": {"value": 2.8e-14, "with_the_methods'_highest_and_lowest_ionisation_energies": [2.8e-14, 2.9e-14]}, "kT = 10 eV": {"value": 1.2e-13, "with_the_methods'_highest_and_lowest_ionisation_energies": [1.2e-13, 1.2e-13]}}, "on_G₀W₀'s_levels": {"G₀W₀_levels_[binding_eV,kinetic_eV,electrons,make-up]": [[7.6, 13.3, 2, "61% Ge 4p, 22% Ge 4s"], [10.2, 14.2, 2, "60% H 1s, 37% Ge 4p"], [10.9, 37.8, 2, "47% N 2p, 27% H 1s"], [13.8, 35.3, 4, "52% C 2p, 30% H 1s"], [14.1, 30.9, 2, "57% C 2p, 39% H 1s"], [15.0, 28.4, 4, "60% C 2p, 34% H 1s"], [15.2, 17.5, 2, "38% H 1s, 35% Ge 4s"], [16.9, 32.2, 4, "48% C 2p, 22% H 1s"], [17.9, 21.6, 2, "29% C 2p, 26% N 2p"], [20.8, 38.3, 2, "34% H 1s, 24% C 2s"], [23.8, 38.0, 4, "46% C 2s, 29% H 1s"], [29.8, 47.2, 2, "44% N 2s, 24% C 2s"], [280.8, 435.5, 6, "99% C 1s", "DFT's"], [394.1, 601.5, 2, "100% N 1s", "DFT's"]], "BEB_cross_section_Å²": {"8 eV": 0.15, "10 eV": 0.974, "12 eV": 2.11, "15 eV": 3.89, "20 eV": 7.59, "30 eV": 12.6, "50 eV": 16.2, "70 eV": 16.6, "100 eV": 15.7, "200 eV": 12.0, "500 eV": 6.87, "1000 eV": 4.12}, "its_peak": {"eV": 65, "Å²": 16.6}, "BEB_rate_coefficient_for_Maxwellian_electrons_m³_per_s": {"kT = 2 eV": 1.2e-15, "kT = 3 eV": 6.4e-15, "kT = 5 eV": 3.1e-14, "kT = 10 eV": 1.4e-13}, "agreement": "Its first level, at 7.63 eV, is 1% above ωB97M-V's vertical ionisation energy. Its peak is 10% above that on Hartree–Fock's levels, and its rate at kT = 3 eV is 7% above theirs."}, "in_ωB97M-V": {"dipole_moment_D": 4.64, "mean_polarisability_Å³": 13.3}, "atoms_in_ωB97X-D3(BJ)_Å": "Ge 0.000 0.000 0.000; H 0.243 -1.312 -0.876; H -1.529 -0.358 0.282; C 0.140 -0.335 2.911; N 0.523 -1.143 1.741; C 1.984 -1.328 1.705; C -0.154 -2.451 1.783; H 0.431 -0.840 3.849; H -0.948 -0.182 2.900; H 0.634 0.644 2.851; H 2.250 -1.904 0.808; H 2.471 -0.345 1.650; H 2.334 -1.865 2.605; H -1.239 -2.293 1.776; H 0.119 -3.024 0.888; H 0.138 -3.011 2.690", "run_times": ["ωB97X-D3(BJ) relaxations of a neutral species, with its vibrations, and its single points in four functionals and with spin–orbit coupling, and its ions at that structure, its Hartree–Fock orbitals and its dipole in small fields, in PySCF (16 atoms): 459 s on 8 vCPUs (AMD EPYC).", "ωB97X-D3(BJ) single points of a neutral and its cation, with the neutral's Hartree–Fock orbitals and G0W0 levels, in PySCF (16 atoms): 90 s on 4 vCPUs (Intel Xeon)."]}